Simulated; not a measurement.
{"formula": "MgCoRuSn", "space_group": "F-43m", "property": "Bader charges", "method": {"name": "r²SCAN, with Bader's analysis of the density", "program": "our DFT code", "known_error": "In our tests on over 100 crystals, our DFT code's and VASP's mean charges of an element differed by 0.01 e in the median, and by about 0.3 e at most, in perchlorates, where our DFT code's match a calculation with all the electrons."}, "notes": ["A Bader charge is not an oxidation state: in a salt it's usually smaller, and in an alloy it also counts how the atoms share the space.", "Our own script averages the atoms' charges, and gives any maximum of the density on a bond between two like atoms of a non-metal or metalloid to those atoms.", "Electrons between the atoms, as in an electride, count as an atom's unless the density has a maximum there.", "The values leave out spin–orbit coupling.", "The remaining notes are on the crystal's structure and ground state.", "r²SCAN puts the magnetic metals Cr, Fe and Co too low in energy beside many of their compounds, so one that has been made can seem unstable, most of all where that element is among its competing phases.", "r²SCAN can give a metal moments that are too large, or that the real one lacks, and can choose the wrong order."], "values": {"mean_charges_e": {"Mg": 1.6, "Co": -0.42, "Ru": -1.31, "Sn": 0.14}, "mean_basin_volumes_Å3": {"Mg": 5.1, "Co": 15.3, "Ru": 21.6, "Sn": 18.1}}, "structure": {"cell": {"a": 6.22}, "sites": [["Mg", "4a", 0, 0, 0], ["Co", "4c", 0.25, 0.25, 0.25], ["Ru", "4d", 0.75, 0.75, 0.75], ["Sn", "4b", 0.5, 0.5, 0.5]], "relaxed_in": "r²SCAN", "starting_structure": "a calculated one from the Open Quantum Materials Database"}, "ground_state": {"method": "r²SCAN", "program": "our DFT code", "energy_above_hull_meV_per_atom": 94, "magnetic_order": "antiferromagnetic"}, "run_times": {"this_property": ["Our DFT code, r²SCAN single point with Bader charges (8 atoms, 864 k-points, spin-polarised): 27 s on 16 vCPUs (AMD EPYC)."]}}